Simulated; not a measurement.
{"formula": "Y5O4F7", "space_group": "Aea2", "property": "band gap", "method": {"name": "HSE06, without phonons or spin–orbit coupling, but for the values that name the coupling", "program": "dft"}, "values": {"band_gap_eV": 6.98, "gap_type": "direct", "valence_top_at": "Γ", "conduction_bottom_at": "Γ", "least_direct_gap_eV": 6.98, "band_gap_with_spin_orbit_eV": 6.97}, "structure": {"cell": {"a": 10.83, "b": 27.65, "c": 5.541}, "sites": [["Y", "8b", 0.1032, 0.0497, 0], ["Y", "8b", 0.1036, 0.3525, 0.4427], ["Y", "8b", 0.1045, 0.4506, 0.9937], ["Y", "8b", 0.1081, 0.1483, 0.4708], ["Y", "8b", 0.1122, 0.2486, 0.0206], ["O", "4a", 0, 0, 0.2587], ["O", "4a", 0, 0, 0.7585], ["O", "8b", 0.0127, 0.3972, 0.7192], ["O", "8b", 0.0138, 0.1002, 0.7165], ["O", "8b", 0.0172, 0.2025, 0.741], ["F", "8b", 0.0263, 0.2999, 0.7418], ["F", "8b", 0.192, 0.2436, 0.3946], ["F", "8b", 0.1962, 0.1704, 0.0976], ["F", "8b", 0.2123, 0.3234, 0.0915], ["F", "8b", 0.2292, 0.4113, 0.3172], ["F", "8b", 0.2274, 0.0866, 0.339], ["F", "8b", 0.2476, -0.0011, 0.1542]], "relaxed_in": "r²SCAN", "starting_structure": "a calculated one from the Materials Project"}, "ground_state": {"method": "r²SCAN", "program": "dft", "energy_above_hull_meV_per_atom": 13, "band_gap_eV": 5.95, "magnetic_order": "none"}, "notes_on_the_results": {"notes": ["The gap with spin–orbit coupling is HSE06's, less the 0.01 eV that the coupling takes from the gap in r²SCAN on this structure."], "on_the_method": {"known_error": "In our tests on 19 crystals other than halides to which it gave over 6 eV, HSE06 missed the measured gap, mostly an edge of absorption, by 0.65 eV on average, and was usually too narrow."}}, "run_times": {"this_property": ["HSE06 single point with band energies (64 atoms, 10 k-points, bands at 5 k-points): 60 s on 32 vCPUs (AMD EPYC).", "r²SCAN+SOC single point with band energies (64 atoms, 20 k-points, with a search for the band edges over many further k-points): 10 min on 16 vCPUs (Intel Xeon).", "Together these used 3.2 vCPU-hours.", "Of these, the runs added for a study of the band edges with spin–orbit coupling (methods run: r²SCAN+SOC) used 2.7 vCPU-hours.", "A calculation may also rest on runs that weren't added for it."]}}